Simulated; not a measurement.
{"formula": "Mn2RuSi", "space_group": "F-43m", "property": "thermal expansion", "method": {"name": "the quasi-harmonic approximation to first order (Grüneisen's relation), by finite displacements in r²SCAN", "program": "The DFT code for the forces and stresses, with our own scripts for the phonons and their sums", "known_error": "In our test of r²SCAN on 24 metals, mostly elements, the mean coefficient near 300 K was typically 10% from the measured one, and nine in ten were within 27%."}, "notes": ["The phonons are frozen waves at 6 special wavevectors, in supercells of up to 24 atoms, with the crystal pulled and pushed by up to 0.8%.", "The modes and the stiffness are kept as at 0 K, so above 300 K a real crystal's coefficient usually rises further than these do.", "The full quasi-harmonic approximation, which lets the crystal soften as it swells, is no surer than the first order. Here the full approximation takes each frequency as a straight line in the strain. In our test on seven cubic crystals, a fifth to a third of its rise over the first-order value came from that simplification.", "The listed modes are at the volume of 0 K, and their Grüneisen parameters are for pressure from all sides. A single mode's is less sure than a group's, above all at a low frequency.", "Left out are defects, melting and other changes of phase, and any anharmonicity beyond the modes' shift with strain.", "The spins are held in their order of 0 K at every temperature, so the change of volume as that order is lost, as in Invar, is left out too, as is their heat capacity.", "In our test of r²SCAN on magnetic metals, the mean coefficient was 1% too high for Fe, 18% too high for Co, 19% too low for Ni (against values from memory), and 2.4 times the measured one for Cr, which is near its Néel point.", "A mean coefficient is over the directions, and at one temperature unless a range is named. The bulk moduli are Reuss's bound. Those at 0 and 300 K are the static lattice's at those temperatures' volumes, so they have only the softening that comes from swelling. The modes are grouped by frequency, and their Grüneisen parameters are weighted by heat capacity. Those, the thermal pressures and any compliances are at the volume of 0 K with zero-point motion, and the mean coefficient is the thermal pressure over three times the modulus there.", "Wavevectors q are in the reciprocal axes of the conventional cell.", "The remaining notes are on the crystal's structure and ground state.", "r²SCAN can give a metal moments that are too large, or that the real one lacks, and can choose the wrong order.", "r²SCAN's large moments on Mn made several metals' volumes over 5% too large in our tests."], "caution": "Some of these results are doubtful; see the notes after them.", "structure": {"cell": {"a": 5.879}, "sites": [["Mn", "4a", 0, 0, 0], ["Mn", "4c", 0.25, 0.25, 0.25], ["Ru", "4b", 0.5, 0.5, 0.5], ["Si", "4d", 0.75, 0.75, 0.75]], "relaxed_in": "r²SCAN", "starting_structure": "a calculated one from the Materials Project"}, "values": {"mean_linear_expansion_at_300_K_1e-6_per_K": 13.6, "mean_linear_expansion_by_temperature_1e-6_per_K": {"100 K": 8.1, "200 K": 12.3, "300 K": 13.6, "400 K": 14.1, "500 K": 14.3, "700 K": 14.5, "1000 K": 14.6, "1300 K": null}, "mean_linear_expansion_from_300_to_1000_K_1e-6_per_K": 14.4, "fully_quasi_harmonic_expansion_at_300_K_1e-6_per_K": 14.4, "mean_gruneisen_parameter_at_300_K": 1.96, "mean_frequency_by_third_of_the_modes_cm-1": {"lowest": 122, "middle": 219, "highest": 296}, "gruneisen_parameter_by_third_of_the_modes": {"lowest": 2.4, "middle": 1.9, "highest": 1.6}, "part_of_mean_expansion_by_third_of_the_modes_1e-6_per_K": {"lowest": 5.8, "middle": 4.3, "highest": 3.5}, "thermal_pressure_at_300_K_MPa_per_K": 5.9, "zero_point_swelling_percent_of_volume": 0.63, "volume_at_300_K_Å3_per_atom": 12.89, "density_at_300_K_g_per_cm3": 7.7, "static_bulk_modulus_GPa": 146, "bulk_modulus_at_0_K_GPa": 144, "bulk_modulus_at_300_K_GPa": 142, "heat_capacity_at_constant_pressure_at_300_K_J_per_K_mol_atoms": 23.6, "specific_heat_at_300_K_J_per_g_K": 0.395, "electrons_part_of_heat_capacity_J_per_K_mol_atoms": 0.4, "calculated_wavevectors": [{"at": "q = (1/6, 1/6, 1/6)", "percent_of_zone": 7.4, "modes_as_cm-1_and_gruneisen_parameter": [[41, 2.5], [41, 2.5], [96, 1.0], [186, 2.66], [189, 2.63], [189, 2.63], [258, 1.83], [258, 1.83], [264, 1.61], [303, 1.71], [303, 1.71], [308, 1.39]]}, {"at": "L", "percent_of_zone": 3.7, "modes_as_cm-1_and_gruneisen_parameter": [[91, 2.6], [91, 2.6], [143, 1.8], [160, 2.4], [160, 2.4], [210, 2.22], [236, 1.19], [265, 1.92], [265, 1.92], [307, 1.36], [307, 1.72], [307, 1.72]]}, {"at": "q = (1/2, 1/2, 1/6)", "percent_of_zone": 22.2, "modes_as_cm-1_and_gruneisen_parameter": [[69, 4.0], [114, 2.5], [135, 1.7], [162, 2.4], [183, 2.59], [204, 2.32], [251, 1.31], [252, 1.79], [261, 1.61], [290, 1.53], [307, 1.68], [316, 1.57]]}, {"at": "q = (5/6, 1/6, 1/6)", "percent_of_zone": 22.2, "modes_as_cm-1_and_gruneisen_parameter": [[97, 3.0], [117, 2.0], [156, 1.9], [166, 2.3], [171, 2.22], [207, 1.89], [229, 1.43], [249, 1.63], [257, 0.93], [285, 1.68], [316, 1.78], [323, 1.57]]}, {"at": "q = (1/2, 1/6, 1/6)", "percent_of_zone": 22.2, "modes_as_cm-1_and_gruneisen_parameter": [[78, 2.6], [96, 2.0], [133, 2.5], [160, 2.5], [167, 2.6], [199, 2.3], [246, 1.56], [261, 1.93], [263, 1.67], [296, 1.58], [310, 1.73], [314, 1.64]]}, {"at": "q = (5/6, 1/2, 1/6)", "percent_of_zone": 22.2, "modes_as_cm-1_and_gruneisen_parameter": [[86, 2.8], [123, 2.1], [139, 1.8], [175, 2.3], [191, 1.98], [194, 2.39], [234, 1.5], [250, 1.66], [271, 1.7], [287, 1.58], [310, 1.67], [327, 1.53]]}]}, "ground_state": {"method": "r²SCAN", "program": "dft", "energy_above_hull_meV_per_atom": 58, "magnetic_order": "antiferromagnetic"}, "notes_on_the_results": {"notes": ["As a check, a set that samples the zone more coarsely (2 special wavevectors, in supercells of up to 16 atoms) gives a mean coefficient of 13.4 × 10⁻⁶/K and a mean Grüneisen parameter of 1.93, both at 300 K. Both sets were chosen by the learned potential PET-OMat, which gives 9.6 × 10⁻⁶/K for the mean coefficient at 300 K, on a structure that the potential relaxed and DFT didn't.", "By 1300 K its mean length has changed by over 1.7%, beyond which this first-order theory isn't trusted. At face value, and if the crystal stays solid, its mean coefficient is 14.6 × 10⁻⁶/K at 1300 K, which isn't counted as a result.", "In the coarser set of wavevectors, the Grüneisen parameters of the groups of modes differ by up to 0.13, and their mean frequencies by up to 2%.", "No mode at these wavevectors has a negative Grüneisen parameter.", "In DFT the crystal has no imaginary mode at the wavevectors that were calculated for these numbers, near the volume that zero-point motion gives it. The electrons are smeared by 0.25 eV, which can hide an instability that comes from states near the Fermi level. The crystal is stable throughout the zone in the learned potential PET-OMat, on a structure that the potential relaxed and DFT didn't.", "A separate calculation of its harmonic spectrum, by frozen waves, found no imaginary mode at its own wavevectors.", "The remaining notes are on the crystal's structure and ground state.", "In its magnetic order, a distortion strains the crystal by up to 0.6% and shifts atoms by up to 0.05 Å, which is averaged out in the structure that is given."]}, "run_times": {"this_property": ["The learned potential PET-OMat, relaxation, and quasi-harmonic phonons in supercells (4-atom unit cell): 42 s on 4 vCPUs (AMD EPYC).", "r²SCAN single point, 114 runs (spin-polarised): from 19 s (8 atoms, 256 k-points) to 2.9 min (24 atoms, 108 k-points, 530 eV cutoff) on 16 vCPUs, summing to 2.6 h.", "Together these used 41 vCPU-hours."]}}